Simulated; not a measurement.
{"fragment": "SiCH2CHCH2", "formula": "SiC3H5", "face": "CoSi(100)", "about": "Part of a network of reactions for the thermal atomic layer deposition of CoSi on itself. The slab was cut from the crystal at rev-vdW-DF2's lattice (a = 4.419 Å), and is 7.5 Å thick, with its lowest 50% of atoms held and Co and Si outermost. In rev-vdW-DF2 it had the lowest surface energy, by only 1 to 3%, of 29 endings of 6 low-index faces that aren't polar, each in its smallest cell, at chemical potentials midway between those of the film's equilibria with its two neighbouring solids. In rev-vdW-DF2's tests of this slab with Cl, CO and an adatom, a finer k-mesh than the energies' moved an energy of adsorption by up to 0.008 eV (0.5%), a wider cell (where the site was the same) by 0.005 eV (0.3%), and more held layers by 0.01 eV (0.7%), where the percentages are of those energies' mean size. The clean slab has no moment in rev-vdW-DF2, but r²SCAN+rVV10 has a magnetic state that is 20 meV an atom lower, which isn't used.", "method": "Plane-wave PAW DFT. rev-vdW-DF2 made the structures and vibrations, from starts that learned potentials proposed, and r²SCAN+rVV10, optB88-vdW and RPBE are single points on those structures. optB88-vdW is close kin to rev-vdW-DF2, so their agreement shows little, and RPBE has no dispersion, so it binds large fragments too weakly. A star marks what is adsorbed. Each fragment is alone in its cell on a clean face, where a film that grows is crowded and rough. Energies are electronic, with no zero-point energy unless they say so. The slab is Co48Si48, with its lowest 48 atoms held, in a cell of 1.17 nm² by 25 Å, with a dipole correction. Its k-mesh is 2×2 shifted for structures and 3×3 for energies, which are extrapolated from a Gaussian smearing of 0.2 eV. Each energy had a search for lower electronic states. rev-vdW-DF2's also tested for a magnet, and the other methods have spin only where it found one. Free molecules and solids were relaxed in rev-vdW-DF2 too, in cells and meshes of their own, and each method has one cutoff for them and the slab. Atoms count as bonded within 1.22 times the sum of their covalent radii plus 0.1 Å, and hollows of different stacking aren't told apart. Wavenumbers are with the slab held still, so by the reduced mass the stretch of a bond to one of its atoms is too low, by up to about half where that atom is much the lighter.", "search": "The learned potential PET-MAD relaxed 56 starts, which were made by docking it at random sites. It then tried 32 changes to the lowest. Another learned potential relaxed 96 more starts. DFT relaxed 5 of the proposed structures.", "known_errors": ["Against 9 binding energies of H, O and small molecules on Ru, Rh and Ir, derived from measurements, the mean absolute error was 0.33 eV (29% of the mean size) in rev-vdW-DF2, 0.49 (43%) in r²SCAN+rVV10, 0.33 (29%) in optB88-vdW and 0.29 (25%) in RPBE. In rev-vdW-DF2, all of them were too strong. RPBE's error is mostly that of NH₃ and two alkanes, which it binds too weakly or not at all. In rev-vdW-DF2, 7 differences between them of over 0.2 eV (0.61 on average) were 25% off, and 100% had the right sign. So rev-vdW-DF2 missed our pass mark (0.2 eV and 25%, with differences under 50% off and 85% right in sign). Trends between faces are barely tested. No measured case had a halogen, a precursor or a large ligand, or was on Mo or a compound.", "A random 75 early fragments were searched again, about three times as hard and from another seed. In rev-vdW-DF2 that found a state over 0.1 eV lower (3% of a mean formation energy) in 6 of them, by at most 0.8 eV. The larger ones among them had had about 50 to 65 starts on PET-MAD, where later ones have 112."], "first_starts_that_became_something_else_on_PET-MAD": {"[CH2]1[CH]2[CH2][Si]12*": 7, "CH2CHCH2* + Si*": 2, "cyclo[CH(CH2)CH2Si]*": 1}, "formation_energy_eV": {"reaction": "3 CH4(g) + SiH4(g) → SiCH2CHCH2* + 5.5 H2(g)", "rev-vdW-DF2": 1.48, "r²SCAN+rVV10": 1.74, "optB88-vdW": 1.66, "RPBE": 2.8, "range": "1.32 eV, 69% of their mean size (0.26 eV without RPBE)", "signs": "agree"}, "in_rev-vdW-DF2": {"bonded": "C to 1 Co (×2); Si to 2 Co and 3 Si", "bonds_to_the_slab_Å": {"C1–Co(s)": [2.07], "C4–Co(s)": [2.14], "Si9–Co(s)": [2.3, 2.31], "Si9–Si(s)": [2.49, 2.67, 2.73]}, "own_bonds_Å": {"C1–H2": 1.09, "C1–H3": 1.09, "C1–C4": 1.42, "C4–H5": 1.1, "C4–C6": 1.5, "C6–H7": 1.1, "C6–H8": 1.1, "C6–Si9": 1.95}, "bader_charge_e": 0.07, "bader_charges_e": {"C1": -0.16, "H2": 0.04, "H3": 0.03, "C4": -0.12, "H5": 0.03, "C6": -0.58, "H7": 0.02, "H8": 0.03, "Si9": 0.78}, "work_function_eV": {"clean": 4.79, "with_it": 4.37}, "d_band_centre_of_the_bonded_atoms_when_clean_eV": -1.15, "largest_move_of_a_slab_atom_Å": 0.24, "wavenumbers_cm-1": "105 123 136 211 219 259 357 383 435 626 711 758 894 916 945 1014 1087 1166 1198 1345 1389 1437 2932 2985 2997 3004 3083", "poses_and_their_eV_above_it_on_the_structures_mesh": [["C to 1 Co (×2); Si to 2 Co and 3 Si", 0.0], ["C to 1 Co (×2); Si to 2 Co and 2 Si", 0.1], ["C to 1 Co (×2); Si to 3 Co and 2 Si", 0.32], ["C to 1 Co (×2); Si to 3 Co and 2 Si", 0.35]], "structure_Å": "C1 0.00 0.00 2.11; H2 1.04 0.26 2.35; H3 -0.29 -1.01 2.42; C4 -0.99 1.01 2.17; H5 -2.01 0.68 2.39; C6 -0.70 2.43 2.57; H7 0.39 2.61 2.63; H8 -1.16 2.67 3.54; Si9 -1.38 3.65 1.22; Co(s) -0.42 0.55 0.16; Co(s) -0.95 3.00 -0.95; Si(s) -2.00 5.39 -0.71; Si(s) 0.59 4.71 0.13; Si(s) -2.56 1.55 -0.05; Co(s) -3.35 3.71 0.01"}, "run_times": ["a search for a fragment's poses with the learned potential PET-MAD (105 atoms): 417 s on 16 vCPUs (AMD EPYC).", "relaxations with a learned potential, and not DFT (105 atoms): 19 s on one shared H100.", "rev-vdW-DF2 relaxation of a slab, 6 runs (96 to 105 atoms): 26 to 165 s each on 16 vCPUs (AMD EPYC).", "rev-vdW-DF2 single point on a slab, with a search for lower electronic states, 3 runs (96 to 105 atoms): 18 to 403 s each on 16 vCPUs (AMD EPYC).", "r²SCAN+rVV10 single point on a slab, with a search for lower electronic states, 2 runs (96 to 105 atoms): 134 to 173 s each on 16 vCPUs (AMD EPYC).", "optB88-vdW single point on a slab, with a search for lower electronic states, 2 runs (96 to 105 atoms): 42 to 48 s each on 16 vCPUs (AMD EPYC).", "RPBE single point on a slab, with a search for lower electronic states, 2 runs (96 to 105 atoms): 36 to 44 s each on 16 vCPUs (AMD EPYC).", "rev-vdW-DF2 force constants of an adsorbate by finite differences in the DFT code, 2 runs (105 atoms): 445 s each on 16 vCPUs (AMD EPYC)."]}